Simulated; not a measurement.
{"formula": "Ni2Au", "space_group": "Fd-3m", "property": "magnetic ground state among collinear orders", "method": {"name": "r²SCAN", "program": "dft", "known_error": "On metals of V to Ni other than oxides and halides in our tests, it told rightly whether a magnet has a net moment or is an antiferromagnet in 82 of 96, made strong magnets' net moments 14% too large on average, and gave moments to 13 of 22 that have no magnetic order. Its competing phases and elements may have used any of our builds. Put on one zero, their energies agreed within 0.13 meV per atom in nine of ten, but about one magnetic run in fifty ended in another state."}, "notes": ["The moments are spins alone, and a site's is that within a sphere whose radius is about 0.4 of its atom's shortest bond.", "The values with spin–orbit coupling rest on a further run, with no atom moved and the spins started along c. All the others leave it out.", "Moments that are too large can reverse the polarisation's sign, as they do in iron.", "In our tests r²SCAN made most magnetic metals' net moments too large, a few by over half. A weak moment can be several times too large, and even a large one may not be real."], "caution": "Some of these results are doubtful; see the notes after them.", "structure": {"origin_choice": 2, "cell": {"a": 6.731}, "sites": [["Ni", "16c", 0, 0, 0], ["Au", "8b", 0.375, 0.375, 0.375]], "relaxed_in": "r²SCAN", "starting_structure": "a calculated one from the Alexandria database"}, "values": {"magnetic_order": "ferromagnetic", "kind_of_order_is_decided_in_this_method": false, "net_moment_μB_per_formula_unit": 1.06, "magnetisation_T": 0.32, "site_moments_μB": {"Ni": 0.57}, "spin_polarisation_at_fermi_level_percent": -58, "with_spin_orbit": {"sizes_of_spin_moments_μB": {"Ni": 0.49}, "net_spin_moment_μB_per_formula_unit": 0.9}, "without_it_on_the_same_k_points": {"sizes_of_spin_moments_μB": {"Ni": 0.51}, "net_spin_moment_μB_per_formula_unit": 0.93}, "list_of_orders": [{"order": "parallel spins", "energy_meV_per_magnetic_atom": 0}, {"order": "spins opposed in none of the Ni–Ni pairs at 2.38 Å and half at 4.12 Å (0.6 μB on only 3/4 of the Ni)", "energy_meV_per_magnetic_atom": 9.0}, {"order": "spins opposed in 1/3 of the Ni–Ni pairs at 2.38 Å and 2/3 at 4.12 Å (0.4 μB on Ni)", "energy_meV_per_magnetic_atom": 15.5}, {"order": "no moments", "energy_meV_per_magnetic_atom": 23}]}, "ground_state": {"method": "r²SCAN", "program": "dft", "energy_above_hull_meV_per_atom": 140}, "notes_on_the_results": {"notes": ["By their coarse meshes of k-points, the list's energies can be several meV off.", "The polarisation is averaged over about 0.1 eV, and is negative since it favours the minority spin.", "The magnetic order is undecided, since the lowest states are too close to rank with confidence. One of them has opposed spins and no net moment, and the values are for another.", "This is the lowest state found from six collinear starts. The list's distances and energies, per Ni, are from rougher runs with fewer k-points, on the structure relaxed from parallel spins. With the full k-points, and relaxed only where that promised a gain, the best other state lies 3.6 meV per Ni higher."]}}